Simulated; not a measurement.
{"step": "CHNCH* → CHNC* + H*", "face": "Pt(111)", "about": "Part of a network of reactions for the thermal atomic layer deposition of Pt on itself. The slab was cut from the crystal at rev-vdW-DF2's lattice (a = 3.954 Å), and is 6.8 Å thick, with its lowest 50% of atoms held. In rev-vdW-DF2's tests of this slab with Cl, CO and an adatom, a finer k-mesh than the energies' moved an energy of adsorption by up to 0.02 eV (1.5%), a wider cell (where the site was the same) by 0.03 eV (1.7%), and more held layers by 0.04 eV (2.7%), where the percentages are of those energies' mean size.", "method": "Plane-wave PAW DFT in our DFT code. rev-vdW-DF2 made the structures and vibrations, from starts that learned potentials proposed, and r²SCAN+rVV10, optB88-vdW and RPBE are single points on those structures. optB88-vdW is close kin to rev-vdW-DF2, so their agreement shows little, and RPBE has no dispersion, so it binds large fragments too weakly. A star marks what is adsorbed. Each fragment is alone in its cell on a clean face, where a film that grows is crowded and rough. Energies are electronic, with no zero-point energy unless they say so. The slab is Pt76, with its lowest 38 atoms held, in a cell of 1.29 nm² by 22.5 Å, with a dipole correction. Its k-mesh is 2×2 shifted for structures and 3×3 shifted for energies, which are extrapolated from a Gaussian smearing of 0.2 eV. Each energy had a search for lower electronic states. rev-vdW-DF2's also tested for a magnet, and the other methods have spin only where it found one. Wavenumbers are with the slab held still, so by the reduced mass the stretch of a bond to one of its atoms is too low, by up to about half where that atom is much the lighter. Reactants and products are each at their lowest found, and apart, from runs that aren't among those timed here. Atoms count as bonded within 1.22 times the sum of their covalent radii plus 0.1 Å, and hollows of different stacking aren't told apart.", "search": "The learned potential PET-MAD began 18 scans and 40 guesses with the bonds half made, and refined the lowest, which it also tried at 24 other places. Another learned potential climbed from 32 copies of the lowest tops. DFT tried 3 of the lowest paths, and a lower one may exist. Moves between sites and conformers are taken to be faster than the step. One calculator jumped between all these structures, which is the likely cause of any warning on its trajectory's energy.", "known_errors": ["Against 15 barriers of small molecules on Ru, Rh, Ir and NiAl, derived from measurements (three are those of functionals that match molecular beams, one of them RPBE), the mean absolute error was 0.41 eV (46% of the mean size) in rev-vdW-DF2, 0.50 (55%) in r²SCAN+rVV10, 0.35 (39%) in optB88-vdW and 0.16 (18%) in RPBE. On average rev-vdW-DF2 put the 7 from the gas 0.56 eV (77%) too low, the 5 splittings on the surface 0.29 eV (31%) too low and the 3 recombinations 0.28 eV (22%) too high. In rev-vdW-DF2, 29 differences between them of over 0.2 eV (0.87 on average) were 58% off, and 86% had the right sign. So rev-vdW-DF2 missed our pass mark (0.2 eV and 25%, with differences under 50% off and 85% right in sign). RPBE met it. Trends between faces are barely tested. No measured case had a halogen, a precursor or a large ligand, or was on Mo or a silicide.", "A random 162 steps were searched again on PET-MAD alone, about three times as hard and from another seed. In rev-vdW-DF2 its top was over 0.1 eV lower (about 14% of a typical barrier) in 24, and that much higher in 11. Only 10 of the lower ones were converged saddles that lead to the products, and those were at most 0.5 eV lower.", "As a test of the program alone, VASP made r²SCAN+rVV10 single points on the same structures for 1099 steps of smaller fragments without spin. Its barriers differed from our DFT code's by a mean 0.004 eV (0.6% of their mean size), and by at most 0.03."], "outcome": "The top is a saddle that was converged on DFT's forces, with a negative curvature along its mode. DFT relaxations from its two sides gave the structures before and after it. Those could stop at 0.05 eV/Å, so either may be a shelf and no true minimum.", "top_above_the_reactants_eV": {"rev-vdW-DF2": 0.91, "r²SCAN+rVV10": 0.84, "optB88-vdW": 1.0, "RPBE": 0.99, "range": "0.16 eV, 17% of their mean size (0.16 eV without RPBE)"}, "reaction_energy_eV": {"rev-vdW-DF2": 0.21, "r²SCAN+rVV10": 0.09, "optB88-vdW": 0.31, "RPBE": 0.3, "range": "0.22 eV, 97% of their mean size (0.22 eV without RPBE)", "signs": "agree"}, "rates": {"about": "By transition-state theory, at kT/h over the highest in free energy of the top and the two sides, with no tunnelling, diffusion or count of equivalent paths. Where two fragments meet, a constant is per site, and is to be multiplied by both coverages. The adsorbate's atoms vibrate harmonically on a rigid slab, with imaginary modes and those under 50 cm⁻¹ raised to that, which understates the entropy of what is loosely bound.", "°C": [200, 300, 400], "forward": {"rev-vdW-DF2_zero_point_change_to_the_top_eV": -0.17, "rev-vdW-DF2_prefactor_over_the_top_at_300_°C_per_s": "9.6e+12", "log10_rate_constant_per_s": {"rev-vdW-DF2": [5.0, 6.5, 7.5], "r²SCAN+rVV10": [5.7, 7.1, 8.0], "optB88-vdW": [4.0, 5.6, 6.8], "RPBE": [4.1, 5.7, 6.9], "range": [1.7, 1.5, 1.2], "range_without_RPBE": [1.7, 1.5, 1.2]}}, "backward": {"rev-vdW-DF2_zero_point_change_to_the_top_eV": 0.0, "rev-vdW-DF2_prefactor_over_the_top_at_300_°C_per_s": "1.0e+13", "log10_rate_constant_per_s": {"rev-vdW-DF2": [5.5, 6.9, 7.8], "r²SCAN+rVV10": [4.9, 6.4, 7.4], "optB88-vdW": [5.6, 6.9, 7.8], "RPBE": [5.5, 6.9, 7.8], "range": [0.7, 0.5, 0.4], "range_without_RPBE": [0.7, 0.5, 0.4]}}}, "in_rev-vdW-DF2": {"apart": {"CHNCH*": "C to 2 Pt; C to 1 Pt", "CHNC*": "C to 3 Pt; C to 1 Pt", "H*": "H to 3 Pt"}, "along_the_path": {"before": {"eV_against_the_top_on_the_structures_mesh": -0.91, "parting_C1–H2_Å": 1.1, "bonded": "C to 2 Pt; C to 1 Pt"}, "top": {"eV_against_the_top_on_the_structures_mesh": 0.0, "parting_C1–H2_Å": 1.49, "bonded": "C to 3 Pt; H to 1 Pt; C to 1 Pt"}, "after": {"eV_against_the_top_on_the_structures_mesh": -0.57, "parting_C1–H2_Å": 2.6, "bonded": "C to 3 Pt; H to 1 Pt; C to 1 Pt"}}, "at_the_top": {"bonds_to_the_slab_Å": {"C1–Pt(s)": [2.02, 2.02, 2.2], "H2–Pt(s)": [1.67], "C4–Pt(s)": [1.99]}, "own_bonds_Å": {"C1–N3": 1.38, "N3–C4": 1.3, "C4–H5": 1.1}, "bader_charge_e": -0.14, "bader_charges_e": {"C1": 0.2, "H2": 0.05, "N3": -1.05, "C4": 0.56, "H5": 0.1}, "work_function_eV": {"clean": 5.95, "with_it": 5.67}, "d_band_centre_of_the_bonded_atoms_when_clean_eV": -2.18, "largest_move_of_a_slab_atom_Å": 0.27, "wavenumbers_cm-1": "761i 141 224 357 429 442 531 549 637 754 971 1183 1342 1834 3012", "structure_Å": "C1 0.00 0.00 1.21; H2 1.36 0.15 1.79; N3 -0.81 -0.09 2.32; C4 -2.09 -0.23 2.09; H5 -2.77 -0.30 2.95; Pt(s) -0.30 -1.57 -0.03; Pt(s) 1.97 0.22 0.24; Pt(s) -0.65 1.45 -0.03; Pt(s) -2.87 -0.33 0.26"}}, "run_times": ["a search for a fragment's poses with the learned potential PET-MAD (81 atoms): 470 s on 16 vCPUs (AMD EPYC).", "a search for a step's saddles with the learned potential PET-MAD (81 atoms): 488 s on 16 vCPUs (AMD EPYC).", "rev-vdW-DF2 search for a saddle and its ends in our DFT code, with the learned potential PET-MAD choosing the steps (81 atoms): 4,730 s on 16 vCPUs (Intel Xeon).", "rev-vdW-DF2 relaxation of a slab in our DFT code (76 atoms): 85 s on 16 vCPUs (Intel Xeon).", "rev-vdW-DF2 single point on a slab in our DFT code, with a search for lower electronic states, 3 runs (76 to 81 atoms): 46 to 1,826 s each on 16 vCPUs (AMD EPYC, Intel Xeon).", "r²SCAN+rVV10 single point on a slab in our DFT code, with a search for lower electronic states, 2 runs (76 to 81 atoms): 136 to 208 s each on 16 vCPUs (AMD EPYC).", "optB88-vdW single point on a slab in our DFT code, with a search for lower electronic states, 2 runs (76 to 81 atoms): 71 to 271 s each on 16 vCPUs (AMD EPYC, Intel Xeon).", "RPBE single point on a slab in our DFT code, with a search for lower electronic states, 2 runs (76 to 81 atoms): 69 to 78 s each on 16 vCPUs (AMD EPYC).", "searches for saddles and their ends with a learned potential, and not DFT (81 atoms): 18 s on one shared H100.", "rev-vdW-DF2 force constants of an adsorbate by finite differences in our DFT code (81 atoms): 565 s on 16 vCPUs (AMD EPYC)."]}